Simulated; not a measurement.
{"formula": "Sr2NiIr3Ga4", "space_group": "P-4m2", "property": "relaxed structure and formation energy", "method": {"name": "r²SCAN", "program": "our DFT code", "known_error": "On alloys and other crystals with few anions or none in our tests, it missed measured formation enthalpies by 0.05 eV per atom and volumes by 1.5% on average. Its competing phases and elements may have used any of our builds. Put on one zero, their energies agreed within 0.13 meV per atom in nine of ten, but about one magnetic run in fifty ended in another state."}, "notes": ["A learned potential took the relaxation's first steps, and DFT finished it. No distortion of lower symmetry was looked for, except any that an order of spins or orbitals brings, so the crystal may be unstable against one.", "The values with spin–orbit coupling rest on a further run, with no atom moved. All the others leave it out. In our tests on six compounds, our DFT code and VASP differed by 0.01 eV per atom on average in the coupling's effect on the formation energy.", "The hull is built from a list of measured and predicted phases of these elements, in the same method. Most of those were relaxed by a learned potential and then loosely by DFT, which in a few left the potential's cell as it was.", "In our tests the cohesive energies of 22 transition metals missed by 0.4 eV per atom on average, and a compound carries its elements' errors in proportion.", "The states at the Fermi level are averaged over about 0.1 eV.", "A label such as Ir1 counts that element's sites, in the structure's order.", "Our list of phases has no other structure of this formula, so none was compared."], "values": {"formation_energy_eV_per_atom": -0.577, "energy_above_hull_meV_per_atom": 39, "cohesive_energy_eV_per_atom": 4.67, "band_gap_eV": 0.0, "states_at_fermi_level_per_eV_per_atom": 0.38, "unenhanced_sommerfeld_coefficient_mJ_per_K2_per_mol_of_atoms": 0.9, "density_g_per_cm3": 9.68, "volume_Å3_per_atom": 18.68, "magnetic_order": "none", "formation_energy_with_spin_orbit_eV_per_atom": -0.558, "band_gap_with_spin_orbit_eV": 0.0, "states_at_fermi_level_with_spin_orbit_per_eV_per_atom": 0.4, "dimensions_of_bonding": 3, "is_polar": false, "nearest_neighbours_Å": {"Ir–Ga": 2.47, "Ni–Ga": 2.47, "Sr–Ga": 3.27}, "neighbours": {"Sr": "8 Ga (4 at 3.27 and 4 at 3.38 Å), 6 Ir (4 at 3.27 and 2 at 3.30 Å) and 2 Ni at 3.30 Å", "Ni": "4 Ga at 2.47 Å, 4 Ir at 3.01 Å and 4 Sr at 3.30 Å [distorted cuboctahedron]", "Ir1": "4 Ga at 2.47 Å, 4 Ni at 3.01 Å and 4 Sr at 3.30 Å [distorted cuboctahedron]", "Ir2": "5 Ga (4 at 2.52 and 1 at 2.55 Å) and 4 Sr at 3.27 Å", "Ga1 and Ga2": "4 Ir at 2.52 Å, 4 Ga at 3.01 Å and 4 Sr at 3.38 Å [distorted cuboctahedron]", "Ga3": "2 Ni at 2.47 Å, 3 Ir (2 at 2.47 and 1 at 2.55 Å) and 4 Sr at 3.27 Å"}, "lowest_mixture_of_other_formulas": [{"formula": "SrIr2Ga2", "space_group": "Fddd", "share_of_atoms": 0.75, "formation_energy_eV_per_atom": -0.674, "structure_is_by_analogy": true}, {"formula": "SrNi3Ga2", "space_group": "P6/mmm", "share_of_atoms": 0.113, "formation_energy_eV_per_atom": -0.39, "structure_is_from": "OQMD"}, {"formula": "SrNi2Ga3", "space_group": "Cmcm", "share_of_atoms": 0.075, "formation_energy_eV_per_atom": -0.506, "structure_is_by_analogy": true}, {"formula": "Sr3Ni3Ga4", "space_group": "R3m", "share_of_atoms": 0.062, "formation_energy_eV_per_atom": -0.466, "structure_is_from": "OQMD"}], "energy_above_that_mixture_meV_per_atom": 39}, "structure": {"cell": {"a": 4.255, "c": 10.319}, "sites": [["Sr", "2g", 0, 0.5, 0.2449], ["Ni", "1a", 0, 0, 0], ["Ir", "1b", 0.5, 0.5, 0], ["Ir", "2g", 0, 0.5, 0.6315], ["Ga", "1c", 0.5, 0.5, 0.5], ["Ga", "1d", 0, 0, 0.5], ["Ga", "2g", 0, 0.5, 0.8786]], "relaxed_in": "r²SCAN", "before_relaxation": {"source": "a calculated one from the Alexandria database", "space_group": "P-4m2", "cell": {"a": 4.284, "c": 10.472}, "sites": [["Sr", "2g", 0, 0.5, 0.2448], ["Ni", "1a", 0, 0, 0], ["Ir", "1b", 0.5, 0.5, 0], ["Ir", "2g", 0, 0.5, 0.6323], ["Ga", "1c", 0.5, 0.5, 0.5], ["Ga", "1d", 0, 0, 0.5], ["Ga", "2g", 0, 0.5, 0.8775]]}}, "notes_on_the_results": {"notes": ["The formation energy is relative to fcc Sr (ferromagnetic in r²SCAN, unlike the real metal; the moments lower that metal by about 8 meV per Sr atom), ferromagnetic fcc Ni, fcc Ir and α-Ga.", "No lower state came from starting with parallel or opposed spins."]}, "run_times": {"relaxation_and_ground_state": ["The learned potential PET-OMat, first guess at the structure, which DFT may not use (10 atoms): 14 s on 4 vCPUs (AMD EPYC).", "Our DFT code, r²SCAN single point, 9 runs (10 atoms): from 14 s (192 k-points, light settings) to 29 s (486 k-points) on 4 vCPUs (AMD EPYC), summing to 3.1 min.", "Our DFT code, r²SCAN single point, 3 runs (20 atoms, spin-polarised, light settings): from 20 s (100 k-points) to 30 s (128 k-points) on 16 vCPUs (AMD EPYC), summing to 73 s.", "Our DFT code, r²SCAN relaxation (10 atoms, 196 k-points, 4 steps): 26 s on 4 vCPUs (AMD EPYC).", "Our DFT code, r²SCAN relaxation (10 atoms, 486 k-points, 5 steps): 17 s on 16 vCPUs (AMD EPYC).", "Our DFT code, r²SCAN single point with band energies (10 atoms, 256 k-points, bands at 126 k-points): 17 s on 16 vCPUs (AMD EPYC).", "Our DFT code, r²SCAN single point with density of states (10 atoms, 147 k-points, 1,176-point k-mesh for the density of states): 32 s on 4 vCPUs (AMD EPYC).", "Our DFT code, r²SCAN+SOC single point with density of states (10 atoms, 147 k-points, 1,176-point k-mesh for the density of states): 49 s on 16 vCPUs (AMD EPYC).", "Together these used 59 vCPU-minutes."]}}